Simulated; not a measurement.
{"material": "amorphous Sn₇₄Hf₂₆ oxide", "family": "amorphous oxide semiconductors", "design": {"base": "Sn", "second": "Hf", "second_percent": 26, "third": null, "third_percent": 0, "fourth": null, "fourth_percent": 0}, "nominal_atomic_percent": {"Hf": 8.67, "O": 66.67, "Sn": 24.67}, "method": "One cell of this glass, which learned potentials quenched from the melt and DFT then relaxed. One cell's values scatter about the glass's. Springs kept the hot anions from pairing. So fast a quench leaves more disorder than a real glass has, and the composition may really crystallise or unmix. VASP then calculated the cells in r²SCAN+rVV10 at one k-point, without spin. A cell counts as relaxed if no force is over 0.15 eV/Å. A learned potential proposes how the ions follow a strain or a field, and directions in which it slides are pinned. That can leave one cell's modulus a fifth too high. The moduli are Voigt's averages, an upper bound. Neighbours are counted within 1.32 times the cation's usual distance to its three nearest anions, and their means are over the cations. The mean bond length averages each kind of bond's median. The formation energy is from the elements' crystals and molecules, whose runs had their own cutoff and k-meshes, with no correction. The electrons' responses are plain r²SCAN's. ε∞ is from our DFT code, by perturbation theory on a 3×3×3 mesh, with the cells as VASP had relaxed them. The ions' part of κ is VASP's, with Born charges from a finite field at one k-point. The spectrum is VASP's, of independent electrons on a 3×3×3 mesh, with the empty bands raised by HSE06's shift. Tauc's line is fitted where α is 30,000 to 200,000 per cm, and no gap is given where it ends well below the cells' lowest transitions. The index is at 633 nm, from our DFT code's ε∞, with that spectrum's dispersion.", "check_against_measurements": {"summary": "Against measurements on dense films and bulk glasses of oxides and oxynitrides, this method's mean error, and its root-mean-square error in a change, were: density 1% low and 5% (45 cases); Young's modulus 18% low and 21% (29 cases); index 1% high and 3% (34 cases); dielectric constant κ 3% low and 37% (76 cases); Tauc gap 13% low and 23% (31 cases, and 1 with no value). Over amorphous materials of all sorts, they were 1% high and 2% for 50 bond lengths, and 1% high and 13% for 53 coordination numbers. No formation energy or thermal conductivity was compared. Those cases had ε∞ from VASP's finite field at one k-point, so the index and κ with our DFT code's ε∞ haven't been compared with measurements.", "properties": {"density": {"bar": "met", "least_change_taken_as_resolved": "12%"}, "Young's modulus": {"bar": "missed, with an error in a change of 21% (23% among films), against a bar of 11% and 64% for predicting no change", "least_change_taken_as_resolved": "26%"}, "refractive index": {"bar": "missed, with an error in a change of 4.1% among films, against a bar of 3.5% and 19% for predicting no change", "least_change_taken_as_resolved": "7%"}, "dielectric constant κ": {"bar": "missed, with an error in a change of 37% (45% among films), against a bar of 15% and 90% for predicting no change", "least_change_taken_as_resolved": "57%"}, "mean bond length": {"bar": "missed, with an error in a change of 2.7% among films, against a bar of 2% and 22% for predicting no change", "least_change_taken_as_resolved": "4%"}, "mean coordination number": {"bar": "missed, with an error in a change of 13% (15% among films), against a bar of 10% and 69% for predicting no change", "least_change_taken_as_resolved": "17%"}}}, "atoms_in_the_cell": {"Hf": 9, "O": 68, "Sn": 25}, "density_g_per_cm3": 7.154, "youngs_modulus_gpa": 131.042, "mean_coordination": 6.059, "mean_bond_length_angstrom": 2.078, "formation_energy_ev_per_atom": -2.244, "static_dielectric_constant": 13.235, "refractive_index": 2.089, "tauc_gap_ev": 3.126, "bulk_modulus_gpa": 109.877, "shear_modulus_gpa": 50.353, "electronic_dielectric_constant": 4.199, "hse06_gap_between_levels_at_gamma_ev": 2.972, "failures": [], "structure_from_the_learned_potential": {"cubic_cell_side_angstrom": 10.952, "positions_angstrom": {"Hf": [[4.329, 1.161, 9.04], [4.845, 8.557, 7.871], [4.721, 8.361, 3.711], [9.118, 6.817, 10.9], [9.047, 4.801, 2.443], [6.208, 3.199, 3.726], [3.985, 5.067, 8.998], [0.8, 4.926, 10.721], [6.574, 1.675, 0.612]], "O": [[5.042, 6.175, 4.372], [4.92, 5.914, 10.737], [0.259, 0.715, 4.193], [7.335, 3.403, 1.932], [8.506, 8.692, 0.669], [9.787, 2.854, 2.677], [7.344, 5.615, 6.92], [0.412, 9.998, 9.5], [5.49, 10.201, 4.5], [7.05, 10.714, 0.813], [6.351, 0.727, 9.595], [5.736, 8.652, 9.86], [0.912, 10.064, 6.516], [8.225, 10.31, 4.058], [8.72, 10.92, 6.472], [8.23, 7.85, 6.049], [2.817, 1.543, 2.571], [1.43, 6.044, 6.171], [2.949, 4.157, 0.433], [9.675, 4.66, 0.443], [3.584, 9.871, 2.661], [8.523, 5.558, 9.276], [2.672, 0.05, 4.696], [1.363, 5.907, 1.582], [7.561, 6.031, 1.25], [2.936, 7.817, 10.453], [6.155, 3.802, 5.748], [2.484, 4.789, 3.983], [4.635, 3.232, 8.661], [10.56, 8.112, 7.501], [2.021, 4.666, 8.994], [2.666, 8.202, 7.565], [5.849, 1.472, 2.547], [0.979, 8.914, 2.061], [1.047, 0.536, 1.058], [3.728, 10.172, 8.866], [4.959, 4.288, 2.313], [3.894, 7.06, 2.158], [5.549, 1.234, 7.195], [10.718, 3.646, 9.225], [1.426, 3.153, 6.204], [6.575, 9.805, 7.58], [4.476, 2.37, 4.596], [6.732, 3.498, 10.347], [8.783, 10.822, 9.074], [9.835, 2.969, 5.33], [7.575, 2.057, 4.704], [9.796, 5.163, 6.682], [10.628, 5.33, 3.697], [9.659, 6.796, 1.984], [0.018, 8.071, 4.545], [5.497, 8.131, 5.962], [3.772, 4.688, 6.844], [2.358, 1.74, 9.677], [9.303, 0.308, 2.172], [7.735, 4.927, 4.142], [8.461, 8.01, 9.229], [0.029, 6.695, 10.257], [2.992, 1.648, 7.251], [4.521, 1.615, 0.127], [5.78, 8.716, 1.844], [6.919, 8.087, 3.851], [8.733, 1.951, 10.825], [0.175, 1.253, 7.54], [0.73, 3.045, 0.708], [4.792, 6.667, 8.199], [2.936, 7.831, 4.825], [8.13, 2.746, 7.893]], "Sn": [[7.501, 9.616, 10.069], [1.186, 8.095, 6.104], [4.565, 2.863, 6.544], [2.041, 9.063, 9.274], [4.333, 0.62, 3.586], [10.291, 10.243, 7.812], [4.66, 7.872, 0.448], [7.184, 9.536, 5.599], [6.189, 4.774, 0.807], [8.748, 3.627, 9.694], [0.412, 7.205, 2.843], [1.601, 10.602, 2.833], [1.41, 1.003, 5.893], [10.288, 1.653, 1.098], [3.152, 5.191, 2.166], [7.708, 9.478, 2.313], [2.542, 2.096, 0.695], [8.951, 6.796, 7.645], [3.319, 5.919, 5.394], [8.186, 3.838, 6.143], [1.31, 2.789, 8.279], [9.27, 1.285, 4.013], [7.413, 0.827, 7.835], [0.268, 4.543, 5.381], [6.84, 6.522, 5.212]]}}, "structure_relaxed_by_dft": {"cubic_cell_side_angstrom": 10.954, "positions_angstrom": {"Hf": [[4.328, 1.159, 9.039], [4.822, 8.572, 7.867], [4.718, 8.347, 3.718], [9.132, 6.829, 10.897], [9.045, 4.796, 2.435], [6.213, 3.21, 3.726], [4.005, 5.046, 9.005], [0.817, 4.935, 10.732], [6.58, 1.684, 0.613]], "O": [[5.036, 6.157, 4.406], [4.936, 5.925, 10.719], [0.264, 0.72, 4.197], [7.346, 3.416, 1.928], [8.509, 8.697, 0.652], [9.787, 2.843, 2.673], [7.332, 5.631, 6.92], [0.415, 10.037, 9.488], [5.505, 10.201, 4.478], [7.068, 10.724, 0.799], [6.355, 0.735, 9.595], [5.735, 8.645, 9.849], [0.889, 10.067, 6.479], [8.229, 10.287, 4.054], [8.721, 10.941, 6.457], [8.226, 7.866, 6.042], [2.82, 1.547, 2.575], [1.422, 6.04, 6.203], [2.958, 4.175, 0.445], [9.693, 4.679, 0.44], [3.577, 9.86, 2.669], [8.534, 5.566, 9.276], [2.692, 0.061, 4.713], [1.371, 5.913, 1.597], [7.563, 6.037, 1.227], [2.913, 7.841, 10.523], [6.173, 3.778, 5.759], [2.48, 4.795, 4.015], [4.661, 3.216, 8.663], [10.546, 8.125, 7.499], [2.039, 4.648, 9.013], [2.645, 8.241, 7.567], [5.853, 1.487, 2.539], [0.942, 8.93, 2.093], [1.061, 0.527, 1.055], [3.727, 10.167, 8.891], [4.968, 4.295, 2.319], [3.936, 7.044, 2.164], [5.549, 1.211, 7.186], [10.725, 3.649, 9.234], [1.425, 3.148, 6.207], [6.579, 9.797, 7.59], [4.484, 2.38, 4.586], [6.734, 3.494, 10.346], [8.789, 10.825, 9.066], [9.831, 2.966, 5.34], [7.577, 2.042, 4.673], [9.794, 5.174, 6.674], [10.625, 5.308, 3.686], [9.647, 6.802, 1.988], [10.931, 8.022, 4.573], [5.488, 8.149, 5.951], [3.783, 4.661, 6.862], [2.37, 1.744, 9.676], [9.313, 0.292, 2.172], [7.736, 4.927, 4.142], [8.453, 8.013, 9.228], [0.054, 6.707, 10.254], [3.0, 1.633, 7.256], [4.522, 1.615, 0.126], [5.772, 8.754, 1.842], [6.904, 8.055, 3.823], [8.74, 1.955, 10.828], [0.17, 1.253, 7.545], [0.739, 3.042, 0.707], [4.721, 6.68, 8.177], [2.923, 7.821, 4.814], [8.135, 2.752, 7.895]], "Sn": [[7.495, 9.623, 10.051], [1.178, 8.093, 6.105], [4.573, 2.844, 6.541], [2.031, 9.061, 9.305], [4.342, 0.62, 3.579], [10.289, 10.246, 7.798], [4.673, 7.874, 0.447], [7.177, 9.548, 5.603], [6.186, 4.777, 0.8], [8.753, 3.633, 9.696], [0.397, 7.205, 2.854], [1.608, 10.61, 2.84], [1.416, 1.0, 5.899], [10.297, 1.643, 1.096], [3.155, 5.19, 2.197], [7.709, 9.479, 2.3], [2.55, 2.102, 0.696], [8.946, 6.804, 7.641], [3.317, 5.919, 5.438], [8.191, 3.849, 6.148], [1.305, 2.784, 8.284], [9.278, 1.276, 4.011], [7.417, 0.834, 7.832], [0.27, 4.541, 5.379], [6.845, 6.533, 5.202]]}}, "run_times": ["r²SCAN response to a field in our DFT code, 4 runs (99 to 102 atoms): 31 to 38 s each on one H100."]}